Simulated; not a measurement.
{"formula": "Na3BrCl2", "space_group": "P-3m1", "property": "effective masses", "method": {"name": "r²SCAN without spin–orbit coupling or phonons, as the bare bands' conductivity masses, averaged over each edge's carriers at 300 K", "program": "The DFT code and BoltzTraP2 26.3.1", "known_error": "In our tests against HSE06 with spin–orbit coupling, r²SCAN's mean masses were 8% off for the electrons of 12 semiconductors and 13% off for the holes of nine, which were mostly too light."}, "notes": ["A carrier's mass is the harmonic mean over directions.", "The distance to the next band is the least at one k-point, among the states within 0.1 eV of the edge.", "Spin–orbit coupling splits a degenerate valence top, and can make the holes' density-of-states mass lighter.", "Values are capped at 50 mₑ. A heavier mass is only rough, and the interpolation's noise can make it far too light.", "The remaining notes are on the crystal's structure and ground state.", "The gap of a halide in r²SCAN is typically 25 to 35% too narrow, by our tests."], "caution": "The crystal's structure or ground state is in some doubt; see the notes after the results.", "values": {"electron_mass_mₑ": 0.39, "electron_masses_by_direction_mₑ": {"in the ab plane": 0.39, "along c": 0.38}, "electron_density_of_states_mass_mₑ": 0.38, "effective_density_of_conduction_states_at_300_K_per_cm3": 6e+18, "conduction_bottom_at": "Γ", "distance_to_the_next_conduction_band_eV": 1.65, "hole_mass_mₑ": 2.5, "hole_masses_by_direction_mₑ": {"in the ab plane": 1.7, "along c": "over 50"}, "hole_density_of_states_mass_mₑ": 5.7, "effective_density_of_valence_states_at_300_K_per_cm3": 3.4e+20, "valence_top_at": "Γ", "distance_to_the_next_valence_band_eV": 0.0}, "structure": {"cell": {"a": 4.047, "c": 9.911}, "sites": [["Na", "1a", 0, 0, 0], ["Na", "2d", "1/3", "2/3", 0.3216], ["Br", "1b", 0, 0, 0.5], ["Cl", "2d", "1/3", "2/3", 0.8393]], "relaxed_in": "r²SCAN", "starting_structure": "a calculated one from the Materials Project"}, "ground_state": {"method": "r²SCAN", "program": "dft", "energy_above_hull_meV_per_atom": 6, "magnetic_order": "none"}, "notes_on_the_results": {"notes": ["Holes, whose edge lies at Γ: 1.68 mₑ in the ab plane and 2700 along c, with a harmonic mean of 2.52. Their density-of-states mass, with all bands and valleys, is 5.73 mₑ. Two bands meet at the edge, to within 5 meV.", "The remaining notes are on the crystal's structure and ground state.", "Learned potentials relaxed some other structures of this formula and put them higher, and DFT didn't calculate them, so one may still be lower."]}, "run_times": {"this_property": ["r²SCAN single point with band energies, 3 runs (6 atoms, 72 k-points): from 6 s (bands at 120 k-points) to 9 s (bands at 54 k-points) on 4 vCPUs (Intel Xeon), summing to 23 s.", "r²SCAN single point with band energies, 2 runs (6 atoms, 72 k-points, bands at 320 k-points): 8 to 10 s each on 16 vCPUs (Intel Xeon).", "BoltzTraP2, band interpolation and Boltzmann transport (6 atoms, 3 bands, 303 irreducible k-points): 3 s on 4 vCPUs (AMD EPYC).", "Together these used 6.5 vCPU-minutes."]}}